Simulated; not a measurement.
{"formula": "CaPt2Al", "space_group": "P6_3/mmc", "property": "relaxed structure and formation energy", "method": {"name": "r²SCAN", "program": "our DFT code", "known_error": "On alloys and other crystals with few anions or none in our tests, it missed measured formation enthalpies by 0.05 eV per atom and volumes by 1.5% on average. Its competing phases and elements may have used any of our builds. Put on one zero, their energies agreed within 0.13 meV per atom in nine of ten, but about one magnetic run in fifty ended in another state."}, "notes": ["A learned potential took the relaxation's first steps, and DFT finished it. No distortion of lower symmetry was looked for, except any that an order of spins or orbitals brings, so the crystal may be unstable against one.", "The values with spin–orbit coupling rest on a further run, with no atom moved. All the others leave it out. In our tests on six compounds, our DFT code and VASP differed by 0.01 eV per atom on average in the coupling's effect on the formation energy.", "The hull is built from a list of measured and predicted phases of these elements, in the same method. Most of those were relaxed by a learned potential and then loosely by DFT, which in a few left the potential's cell as it was.", "In our tests the cohesive energies of 22 transition metals missed by 0.4 eV per atom on average, and a compound carries its elements' errors in proportion.", "The states at the Fermi level are averaged over about 0.1 eV.", "The formation energy is relative to fcc Ca, fcc Pt and fcc Al."], "structure": {"cell": {"a": 4.296, "c": 9.636}, "sites": [["Ca", "2c", "1/3", "2/3", 0.25], ["Pt", "4f", "1/3", "2/3", 0.5691], ["Al", "2a", 0, 0, 0]], "relaxed_in": "r²SCAN", "before_relaxation": {"source": "a calculated one from the Alexandria database", "space_group": "P6_3/mmc", "cell": {"a": 4.319, "c": 9.691}, "sites": [["Ca", "2c", "1/3", "2/3", 0.25], ["Pt", "4f", "1/3", "2/3", 0.5713], ["Al", "2a", 0, 0, 0]]}}, "values": {"formation_energy_eV_per_atom": -1.004, "energy_above_hull_meV_per_atom": 130, "cohesive_energy_eV_per_atom": 5.26, "band_gap_eV": 0.0, "states_at_fermi_level_per_eV_per_atom": 0.35, "unenhanced_sommerfeld_coefficient_mJ_per_K2_per_mol_of_atoms": 0.82, "density_g_per_cm3": 9.86, "volume_Å3_per_atom": 19.25, "magnetic_order": "none", "formation_energy_with_spin_orbit_eV_per_atom": -0.965, "band_gap_with_spin_orbit_eV": 0.0, "states_at_fermi_level_with_spin_orbit_per_eV_per_atom": 0.37, "dimensions_of_bonding": 3, "is_polar": false, "nearest_neighbours_Å": {"Pt–Al": 2.57, "Ca–Pt": 3.03}, "neighbours": {"Ca": "8 Pt (6 at 3.03 and 2 at 3.08 Å) and 6 Al at 3.46 Å", "Pt": "3 Al at 2.57 Å, 3 Pt at 2.82 Å and 4 Ca (3 at 3.03 and 1 at 3.08 Å)", "Al": "6 Pt at 2.57 Å and 6 Ca at 3.46 Å [distorted icosahedron]"}, "lowest_mixture_of_other_formulas": [{"formula": "CaPt3Al2", "space_group": "P6/mmm", "share_of_atoms": 0.5, "formation_energy_eV_per_atom": -1.116, "structure_is_by_analogy": true}, {"formula": "Ca2Pt3Al", "space_group": "R-3m", "share_of_atoms": 0.5, "formation_energy_eV_per_atom": -1.112, "structure_is_from": "Alexandria"}], "energy_above_that_mixture_meV_per_atom": 110}, "notes_on_the_results": {"notes": ["The crystal lies 130 meV per atom above another structure of this formula, one from our own calculations in space group R-3m. That structure has a formation energy of −1.134 eV per atom and 18.0 Å³ per atom, and is listed with 12 atoms in its primitive cell. On its own mesh of k-points, that structure's gap is zero in r²SCAN.", "No lower state came from starting with parallel spins."]}, "run_times": {"relaxation_and_ground_state": ["The learned potential PET-MAD, first guess at the structure, which DFT may not use (8 atoms): 9 s on 4 vCPUs (AMD EPYC).", "Our DFT code, r²SCAN single point, 5 runs (8 atoms): from 9 s (256 k-points, light settings) to 18 s (256 k-points, spin-polarised, light settings) on 4 vCPUs (Intel Xeon), summing to 61 s.", "Our DFT code, r²SCAN relaxation (8 atoms, 324 k-points, 5 steps): 22 s on 4 vCPUs (Intel Xeon).", "Our DFT code, r²SCAN relaxation (8 atoms, 720 k-points, 4 steps): 9 s on 16 vCPUs (Intel Xeon).", "Our DFT code, r²SCAN single point with band energies (8 atoms, 324 k-points, bands at 128 k-points): 43 s on 4 vCPUs (Intel Xeon).", "Our DFT code, r²SCAN single point with density of states (8 atoms, 147 k-points, 1,176-point k-mesh for the density of states): 20 s on 4 vCPUs (Intel Xeon).", "Our DFT code, r²SCAN+SOC single point with density of states (8 atoms, 147 k-points, 1,176-point k-mesh for the density of states): 21 s on 16 vCPUs (Intel Xeon).", "Together these used 18 vCPU-minutes."]}}